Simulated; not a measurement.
{"formula": "AgBiO2", "space_group": "P2_1/m", "property": "spin–orbit splittings at the band edges", "method": {"name": "r²SCAN with spin–orbit coupling", "program": "dft", "known_error": "In our tests on 11 semiconductors with no atom heavier than tellurium, r²SCAN's split-off energies were typically 5% under the measured ones (in Carrier and Wei, arXiv:cond-mat/0403409), while its gaps are usually too narrow, and its spin splittings have had only one test against measurement (Sakano et al., arXiv:1205.3005)."}, "notes": ["The bands, and so the gap, were made self-consistent with spin–orbit coupling, with no atom moved.", "The crystal has an inversion, which with time reversal keeps every level twofold, so no band's spins are split.", "Coordinates of k are in the reciprocal axes of the conventional cell.", "The remaining notes are on the crystal's structure and ground state.", "r²SCAN+rVV10 puts Cu's and Ag's filled d levels too high, so such a compound's gap is typically 0.8 to 1.5 eV too narrow, and can close."], "caution": "The crystal's structure or ground state is in some doubt; see the notes after the results.", "structure": {"cell": {"a": 6.559, "b": 3.518, "c": 6.711, "beta": 116.16}, "sites": [["Ag", "2e", 0.0282, 0.25, 0.1793], ["Bi", "2e", 0.4337, 0.25, 0.7368], ["O", "2e", 0.3775, 0.25, 0.3051], ["O", "2e", 0.6827, 0.25, 0.0783]], "relaxed_in": "r²SCAN+rVV10", "starting_structure": "a calculated one from the Materials Project"}, "values": {"r²SCAN_gap_without_the_coupling_eV": 1.51, "r²SCAN_gap_with_the_coupling_eV": 1.44, "valence_top_at": "near k = (0.5, 0.35, −0.5)", "conduction_bottom_at": "zone-boundary point k = (0.5, 0, 0)", "valence_spin_splitting_meV": 0, "valence_spin_splitting_coefficient_α_eV_Å": 0, "conduction_spin_splitting_meV": 0, "conduction_spin_splitting_coefficient_α_eV_Å": 0}, "ground_state": {"method": "r²SCAN+rVV10", "program": "dft", "energy_above_hull_meV_per_atom": 26, "magnetic_order": "none"}, "notes_on_the_results": {"notes": ["Without the coupling, neither edge is a threefold level that lies clear of the other bands, so no split-off energy is given.", "The remaining notes are on the crystal's structure and ground state.", "Learned potentials relaxed some other structures of this formula and put them higher, and DFT didn't calculate them, so one may still be lower."]}, "run_times": {"this_property": ["r²SCAN single point, 2 runs (8 atoms): 10 s (64 k-points) and 13 s (288 k-points) on 4 vCPUs (AMD EPYC).", "r²SCAN single point with band energies, 4 runs (8 atoms, 64 k-points): from 7 s (bands at 11 k-points) to 14 s (bands at 138 k-points) on 4 vCPUs (AMD EPYC), summing to 41 s.", "r²SCAN+SOC single point with band energies (8 atoms, 64 k-points, with a search for the band edges over many further k-points): 9 s on 16 vCPUs (AMD EPYC).", "Together these used 6.7 vCPU-minutes."]}}